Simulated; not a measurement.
{"formula": "IrPdZnGa", "space_group": "P4mm", "property": "Mössbauer parameters", "of": {"nucleus": "193Ir"}, "method": {"name": "r²SCAN", "program": "dft", "known_error": "These runs use's own PAW data, which differ from the ground state's."}, "notes": ["Spin–orbit coupling is left out, which can move the gradients at and beside Ir. In our tests it moved some heavy elements' by next to nothing, and Bi's in Bi₂Se₃ by over half."], "caution": "Some of these results are doubtful; see the notes after them.", "values": {"sites": {"Ir": {"isomer_shift_mm_per_s": -1.18, "quadrupole_splitting_mm_per_s": 0.11}}}, "structure": {"cell": {"a": 3.037, "c": 6.015}, "sites": [["Ir", "1a", 0, 0, 0], ["Pd", "1a", 0, 0, 0.4902], ["Zn", "1b", 0.5, 0.5, 0.7455], ["Ga", "1b", 0.5, 0.5, 0.2363]], "relaxed_in": "r²SCAN", "starting_structure": "a calculated one from the Alexandria database"}, "ground_state": {"method": "r²SCAN", "program": "dft", "energy_above_hull_meV_per_atom": 24, "magnetic_order": "none"}, "notes_on_the_results": {"notes": ["The parameters are for atoms at rest. Velocities are for the γ ray of 73 keV. The splitting has the sign of eQVzz, for the ground level's tabulated quadrupole moment Q of +751 mb (Stone, IAEA, INDC(NDS)-0833, 2021).", "At Ir, a coarser mesh of k-points changes the quadrupole splitting by 0.03 mm/s.", "So its gradient, in 10²¹ V/m², isn't given as a value: Vzz = +0.69 along c and η = 0.", "By Löwdin's projections in the DFT code, Ir's d orbitals hold 8.31 electrons, and dxy + dx²−y² − (dxz + dyz)/2 − dz² is −0.10, with z along the axis of Vzz. These counts move charge from anions to cations, so they compare only between sites with like neighbours, and to about 0.03 electron. A positive imbalance makes Vzz more positive, but uneven p orbitals, which aren't counted, often outweigh it.", "The isomer shift is against Ir metal, from the density at the nucleus by a straight line that is fitted to the measured shifts of 7 sites. So few sites make the known error itself unsure, and five of them are complex ions, which we calculated in salts of our own choice."]}, "run_times": {"this_property": ["r²SCAN single point with electric field gradients (4 atoms, 17,576 k-points): 87 s on 4 vCPUs (Intel Xeon).", "r²SCAN single point with electric field gradients on a coarser k-mesh as a check (4 atoms, 7,056 k-points): 44 s on 4 vCPUs (Intel Xeon).", "r²SCAN single point (4 atoms, 3,872 k-points): 37 s on 4 vCPUs (AMD EPYC).", "Together these used 11 vCPU-minutes."]}}